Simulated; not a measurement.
{"formula": "Sc2HfTi3N6", "space_group": "C2/m", "property": "plasma frequency and Fermi velocity", "method": {"name": "r²SCAN", "program": "The DFT code and BoltzTraP2 26.3.1", "known_error": "In our tests on 28 metals, its plasma frequencies missed the measured ones by 13% in the median and were mostly too high, most of all in the magnets Fe and FeSn, at 1.7 and 2.6 times the measured."}, "notes": ["BoltzTraP2 interpolated the bands from 4069 irreducible k-points. The sums over the Fermi surface are at 300 K, without spin–orbit coupling. The plasma frequency is Drude's, unscreened. All electrons are taken to have one mean free path λ, which isn't calculated. Correlations that make electrons heavier are left out."], "values": {"plasma_frequency_eV": 5.45, "rms_fermi_velocity_1e5_m_per_s": 5.79, "resistivity_times_mean_free_path_1e-16_ohm_m2": 10.2, "lowest_plasma_frequency_eV": 5.28, "highest_plasma_frequency_eV": 5.74, "resistivity_times_mean_free_path_along_best_axis_1e-16_ohm_m2": 9.24, "resistivity_times_mean_free_path_along_worst_axis_1e-16_ohm_m2": 10.9}, "structure": {"cell": {"a": 5.342, "b": 9.257, "c": 5.35, "beta": 109.44}, "sites": [["Sc", "4g", 0, 0.3333, 0], ["Hf", "2a", 0, 0, 0], ["Ti", "2d", 0, 0.5, 0.5], ["Ti", "4h", 0, 0.1703, 0.5], ["N", "4i", 0.2448, 0, 0.738], ["N", "8j", 0.2471, 0.3337, 0.7396]], "relaxed_in": "r²SCAN", "starting_structure": "a calculated one from the Alexandria database"}, "ground_state": {"method": "r²SCAN", "program": "dft", "energy_above_hull_meV_per_atom": 30, "magnetic_order": "none"}, "notes_on_the_results": {"notes": ["The plasma frequency is 5.74 eV at 14° from [101], 5.30 along b and 5.28 at 14° from [10−1], with a root mean square of 5.45. On their own k-mesh, these sums have 0.35 states per eV and atom at the Fermi level.", "The resistivity times λ is 9.24 × 10⁻¹⁶ Ω m² at 7° from [101], 10.8 at 7° from [10−1] and 10.9 along b, with a harmonic mean of 10.2."]}, "run_times": {"this_property": ["r²SCAN single point with band energies, 9 runs (12 atoms, 360 k-points): from 12 s (bands at 165 k-points) to 34 s (bands at 1,357 k-points) on 16 vCPUs (AMD EPYC), summing to 3.2 min.", "BoltzTraP2, band interpolation and Boltzmann transport, 3 runs (12 atoms, 5 bands): from 7 s (165 irreducible k-points) to 11 s (1,241 irreducible k-points) on 4 vCPUs (Intel Xeon), summing to 25 s.", "BoltzTraP2, band interpolation and Boltzmann transport (12 atoms, 5 bands, 4,069 irreducible k-points): 65 s on 32 vCPUs (AMD EPYC).", "Together these used 87 vCPU-minutes."]}}